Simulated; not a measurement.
{"material": "perovskite SrTiO₃ with 1 Ba for Sr and 1 Zr for Ti in 8 formula units, with its cations in a quasi-random order, stress-free", "wanted": "its permittivity, soft modes and gap, as a capacitor's dielectric", "series": ["perovskite SrTiO₃ with n times 1 Ba for Sr and 1 Zr for Ti, with its cations in a quasi-random order, stress-free: the share changes", "perovskite SrTiO₃ with 1 M for Sr and 1 Zr for Ti in 8 formula units, with its cations in a quasi-random order, stress-free: M changes", "perovskite SrTiO₃ with 1 Ba for Sr and 1 M for Ti in 8 formula units, with its cations in a quasi-random order, stress-free: M changes", "perovskite SrTiO₃ with 1 Ba for Sr in 8 formula units, made neutral, with its cations in a quasi-random order, stress-free: what makes it neutral changes", "perovskite ATiO₃ with 1 Ba for A and 1 Zr for Ti in 8 formula units, with its cations in a quasi-random order, stress-free: A changes"], "method": "Plane-wave PAW DFT in VASP 6.6.1 (a patched build, r10), at 0 K and without spin, in a neutral periodic cell, Sr₇BaTi₇ZrO₂₄. It has a cutoff of 600 eV, mostly the GW potentials, a correction for Pulay stress, and 8 k-points, moved a quarter of a step off Γ. Its cations' order is the one in that cell whose pair correlations are nearest to a random alloy's. The learned potential PET-MAD searched for distortions from 34 shaken starts, and PBEsol relaxed its lowest 3 minima and went on from the lowest. Each functional relaxed the atoms and the lattice itself, and went on downhill wherever a vibration at Γ was unstable, alone or with a strain, whose stiffness was taken from the learned potential. So only distortions with this cell's period were tried. Force constants are by central differences: along all 117 directions in PBEsol, and along the soft and polar ones (19 in r²SCAN+rVV10 and 17 in the LDA) in the others, with PBEsol's between the rest. Optical permittivities and Born charges are by perturbation theory, which VASP doesn't have for meta-GGAs. So each permittivity that is labelled r²SCAN+rVV10 has that functional's structure and forces, but PBEsol's optical part and Born charges on that structure. For fields of 1 MV/cm, the atoms are relaxed at fixed strain under the field's forces on their zero-field Born charges, with the symmetry that the field leaves. Gaps are on a finer mesh through Γ. A hybrid's is for the r²SCAN+rVV10 structure, as PBEsol's gap there plus the hybrid's change from it on a coarse mesh. The dielectric-dependent hybrid is PBE0 with its share of exact exchange set to 1 over PBEsol's mean optical permittivity there.", "definitions": "Permittivities are relative and at fixed strain, for one domain with classical ions at 0 K, and have no part from moving walls, hopping defects or carriers. a, b and c are the conventional axes of the ideal perovskite structure, as this cell deforms them. Where it shears them, values along a, b and c are along the three perpendicular directions that lie nearest to them. A mean is a third of the trace. A numerical range is for every force constant being 0.1 eV/Å² stiffer or softer, and a permittivity is given as over a value where a direction that carries a dipole is too flat to resolve. The permittivity between two fields is the change in electric displacement over the change in field, each applied to the relaxed cell. An axis's soft mode is the lowest transverse vibration that gives at least a tenth of the ions' permittivity along it, or else the one that gives most. Where several give about a tenth, a slight change in the forces can change which that is. A negative frequency is an imaginary one. A polar distortion is one that allows a polarisation which the ions on their ideal sites wouldn't, and may be only a dopant's off-centring. Shifts are from the nearest ideal sites, less the anions' mean shift. Their polarisation has no part from the electrons, and includes that of the atoms that move around a dopant or vacancy, which isn't ferroelectricity. Space groups hold within 0.012 Å, and coordinations are Hoppe's effective ones. A cell's framework is the bonds of the cations on Ti's sites, up to 1.3 times each one's mean length. The cell counts as its phase while it keeps most of the ideal framework's bonds, gains few others, and keeps roughly its shape, so it may be tilted, distorted, or rebuilt around a dopant.", "known_errors": ["Against measurements, where the first method is judged by marks that were set beforehand. In these checks alone, a cell with any polar distortion counts as having a 1/ε of 0, since none of the measured crystals is ferroelectric.", "1/ε of titanates and KTaO₃ at room temperature, in r²SCAN+rVV10, PBEsol and the LDA: 5 values are off by a mean 46%, 61% and 32%, or with signs −43%, −61% and −12% (mark 20%). That misses. Scored again afterwards, with each polar cell's own permittivity: 5 values are off by a mean 36%, 42% and 32%, or with signs −33%, −41% and −12%.", "1/ε of rutile, titanates and BaZrO₃ under 50 K, in r²SCAN+rVV10, PBEsol and the LDA: 6 values are off by a mean 32%, 49% and 31%, or with signs −27%, −49% and −2.7% (mark 20%). That misses.", "1/ε between undoped oxides or their axes, in r²SCAN+rVV10, PBEsol and the LDA: 20 changes are off by 23%, 24% and 26% of their mean size (mark 50%); the sign is right in 20, 20 and 20 of 20 (mark 80%). That passes. Scored again afterwards, with each polar cell's own permittivity: 20 changes are off by 24%, 26% and 26% of their mean size; the sign is right in 20, 19 and 20 of 20.", "1/ε with doping or alloying, in rutile, perovskites and MgO, where Al in rutile has only a sign, in r²SCAN+rVV10, PBEsol and the LDA: 7 changes are off by 132%, 122% and 136% of their mean size (mark 50%); the sign is right in 8, 5 and 7 of 10 (mark 80%). That misses. Scored again afterwards, with each polar cell's own permittivity: 7 changes are off by 62%, 72% and 63% of their mean size; the sign is right in 8, 6 and 7 of 10.", "Whether a crystal, alloy or strained film is ferroelectric when cold, in r²SCAN+rVV10, PBEsol and the LDA: it's right in 17, 15 and 17 of 19 (mark 80%). That passes.", "SrTiO₃'s permittivity between ±1 MV/cm at room temperature, from a fit that is probably extrapolated, and which of two directions in rutile a field lowers more, in r²SCAN+rVV10, PBEsol and the LDA: 1 value is off by 39%, 54% and 17%, or with signs 39%, 54% and 17% (mark 30%); the sign is right in 1, 1 and 1 of 1 (mark 100%). That misses.", "Undoped oxides' soft modes at room temperature, in r²SCAN+rVV10, PBEsol and the LDA: 11 values are off by a mean 17%, 27% and 15%, or with signs −14%, −27% and −9% (mark 15%). That misses.", "Undoped oxides' lattice constants at room temperature, in r²SCAN+rVV10, PBEsol and the LDA: 12 values are off by a mean 0.2%, 0.3% and 1.2%, or with signs −0.2%, −0.3% and −1.2% (mark 0.5%). That passes.", "Undoped oxides' optical permittivity, which for the first method is PBEsol's on its structure, in r²SCAN+rVV10, PBEsol and the LDA: 7 values are off by a mean 15%, 16% and 15%, or with signs 15%, 16% and 15% (mark 10%). That misses.", "Undoped oxides' gaps, mostly optical ones, in HSE06, the dielectric-dependent hybrid, r²SCAN+rVV10, PBEsol and the LDA: 18 values are off by a mean 8%, 6%, 29%, 42% and 40%, or with signs −2.6%, 3.0%, −29%, −42% and −40% (mark 10%); 11 changes are off by 38%, 20%, 38%, 48% and 43% of their mean size (mark 50%); the sign is right in 10, 11, 10, 9 and 10 of 11 (mark 80%). That passes.", "Undoped SrTiO₃ is slightly ferroelectric here in r²SCAN+rVV10 and PBEsol, but not in the LDA, so a change that undoes this can raise its permittivity. The real crystal isn't polar even when cold, because of its ions' quantum motion, which is left out here.", "A ferroelectric cell's permittivity is that of one frozen domain. So a dopant or strain that makes it more polar can lower it here, and yet raise it at room temperature, by bringing the Curie point nearer. No such permittivity has a check against measurements.", "A finer k-mesh moved a soft mode's force constant by up to 0.1 eV/Å² in rutile, anatase and SrTiO₃, which is about 3% of a permittivity of 100, and 30% of one of 1,000. Equivalent axes can differ by as much. Four cases were repeated whole on finer meshes, which moved their gaps by under 1%.", "In the first 63 repeats in Quantum ESPRESSO, with other potentials, PBEsol's 1/ε differed by a median 3%. Soft crystals differed more: KTaO₃'s permittivity was about 330 here and 2,500 there, and BaO's 109 and 75.", "A doped cell is one arrangement, and not an average over them. So the arrangement, and the cell's shape, can decide the sign of a change, and of a trend with the share.", "The learned potential slightly favours polar forms. Of the first 135 cells that were searched again from another seed, two ended lower, by 1 and 4 meV per formula unit. "], "doubts": ["Some of these results are doubtful; see the notes after them."], "static_permittivity_along_a_b_c": {"r²SCAN+rVV10": [90.2, 90.2, 90.2], "PBEsol": [83.6, 83.6, 83.6], "LDA": [104, 104, 104]}, "mean_static_permittivity": {"r²SCAN+rVV10": 90.2, "PBEsol": 83.6, "LDA": 104}, "principal_static_permittivities": {"r²SCAN+rVV10": [62.8, 104, 104], "PBEsol": [60.5, 95.1, 95.1], "LDA": [82.3, 114, 114]}, "optical_permittivity_along_a_b_c": {"PBEsol on the r²SCAN+rVV10 structure": [5.81, 5.81, 5.81], "PBEsol": [5.78, 5.78, 5.78], "LDA": [5.93, 5.93, 5.93]}, "along c (the most polarisable axis in PBEsol)": {"static_permittivity's_numerical_range": {"r²SCAN+rVV10": [85.9, 95.7], "PBEsol": [79.7, 88.5], "LDA": [98.3, 110]}, "permittivity_between_fields_of_±1_MV_per_cm": {"r²SCAN+rVV10": 229, "PBEsol": 240, "LDA": 210}, "polarisation_gained_in_each_field_uC_per_cm2": {"r²SCAN+rVV10": [5.95, 34.35], "PBEsol": [5.78, 36.63], "LDA": [6.62, 30.38]}, "energy_stored_in_each_field_J_per_cm3": {"r²SCAN+rVV10": [2.69, 6.89], "PBEsol": [2.68, 9.57], "LDA": [2.99, 9.77]}}, "soft_mode_along_a_b_c_per_cm": {"r²SCAN+rVV10": [137, 137, 137], "PBEsol": [82, 82, 82], "LDA": [85, 85, 85]}, "its_share_of_the_ions'_permittivity": {"r²SCAN+rVV10": [0.26, 0.26, 0.26], "PBEsol": [0.11, 0.11, 0.11], "LDA": [0.12, 0.12, 0.12]}, "the_cell's_lowest_and_highest_optical_vibration_per_cm": {"PBEsol": [72, 821]}, "gap_eV": {"r²SCAN+rVV10": 2.65, "PBEsol": 2.3, "LDA": 2.18, "HSE06": 3.78, "dielectric-dependent hybrid": 3.81}, "dielectric-dependent_hybrid's_share_of_exact_exchange": 0.172, "space_group": {"r²SCAN+rVV10": "R3, whose arrangement is itself polar", "PBEsol": "R3, whose arrangement is itself polar", "LDA": "R3, whose arrangement is itself polar"}, "a_b_c_A": {"r²SCAN+rVV10": [3.942, 3.942, 3.942], "PBEsol": [3.935, 3.935, 3.935], "LDA": [3.896, 3.896, 3.896]}, "angles_deg": {"r²SCAN+rVV10": [90.0, 90.0, 90.0], "PBEsol": [90.0, 90.0, 90.0], "LDA": [90.1, 89.9, 89.9]}, "volume_per_formula_unit_A3": {"r²SCAN+rVV10": 61.24, "PBEsol": 60.91, "LDA": 59.12}, "mean_polar_shift_of_Ti_along_a_b_c_A": {"r²SCAN+rVV10": [-0.073, 0.073, 0.073], "PBEsol": [-0.079, 0.079, 0.079], "LDA": [-0.061, 0.061, 0.061]}, "polarisation_of_the_ions'_shifts_by_formal_charges_uC_per_cm2": {"r²SCAN+rVV10": 16.7, "PBEsol": 18.7, "LDA": 14.9}, "mean_angle_at_the_anions_that_join_octahedra_deg": {"r²SCAN+rVV10": 169.1, "PBEsol": 167.8, "LDA": 167.8}, "what_explains_them_in_r²SCAN+rVV10": {"by_element": {"Sr": {"mean_bond_A": 2.738, "shortest_bond_A": 2.586, "coordination": 11.0, "largest_shift_A": 0.13, "mean_PBEsol_born_charge_along_a_b_c_e": [2.56, 2.56, 2.56]}, "Ba": {"mean_bond_A": 2.811, "shortest_bond_A": 2.712, "coordination": 11.6, "largest_shift_A": 0.09, "mean_PBEsol_born_charge_along_a_b_c_e": [2.72, 2.72, 2.72]}, "Ti": {"mean_bond_A": 1.949, "shortest_bond_A": 1.868, "coordination": 5.7, "largest_shift_A": 0.15, "mean_PBEsol_born_charge_along_a_b_c_e": [6.58, 6.58, 6.58]}, "Zr": {"mean_bond_A": 2.061, "shortest_bond_A": 2.052, "coordination": 6.0, "largest_shift_A": 0.03, "mean_PBEsol_born_charge_along_a_b_c_e": [6.61, 6.61, 6.61]}, "O": {"largest_shift_A": 0.28, "mean_PBEsol_born_charge_along_a_b_c_e": [-3.05, -3.05, -3.05]}}, "framework's_bonds": {"ideal": 48, "lost": 0, "new": 0}, "valence_edge": {"over_the_mean_potential_at_the_oxygen_cores_eV": 122.06, "elements'_shares": {"O": 0.98}}, "conduction_edge": {"over_the_mean_potential_at_the_oxygen_cores_eV": 124.71, "elements'_shares": {"Ti": 0.91, "O": 0.06}}}, "changes": {"from": "perovskite SrTiO₃, stress-free", "1000 over the mean static permittivity": {"r²SCAN+rVV10": 9.6, "PBEsol": 8.9, "LDA": 8.1, "methods_agree_on_the_sign": "yes"}, "the permittivity between fields of ±1 MV/cm along the most polarisable axis": {"r²SCAN+rVV10": -10.0, "PBEsol": -27.0, "LDA": 15.0, "methods_agree_on_the_sign": "no"}, "the gap, in eV": {"r²SCAN+rVV10": 0.27, "PBEsol": 0.18, "LDA": 0.2, "HSE06": 0.29, "dielectric-dependent hybrid": 0.39, "methods_agree_on_the_sign": "yes"}}, "r²SCAN+rVV10_structure": {"cell_A": [[7.883, 0.001, 0.001], [0.001, 7.883, -0.001], [0.001, -0.001, 7.883]], "fractional_positions": {"Sr": "0.9926 0.0099 0.9969; 0.9898 0.4993 0.0003; 0.9901 0.4969 0.5074; 0.4997 0.0102 0.9993; 0.5031 0.0074 0.5099; 0.4984 0.5016 0.0016; 0.5007 0.5003 0.5102", "Ba": "0.9967 0.0033 0.5033", "Ti": "0.2439 0.2521 0.2574; 0.2461 0.2603 0.7578; 0.2426 0.7561 0.7521; 0.7397 0.2578 0.2539; 0.7440 0.2560 0.7560; 0.7479 0.7574 0.2561; 0.7422 0.7539 0.7603", "Zr": "0.2505 0.7495 0.2495", "O": "0.2568 0.2710 0.9949; 0.0036 0.2703 0.2457; 0.2336 0.0075 0.2196; 0.2547 0.2307 0.4968; 0.0017 0.2494 0.7537; 0.2543 0.9964 0.7703; 0.2333 0.7188 0.9893; 0.9925 0.7196 0.2664; 0.2812 0.4893 0.2667; 0.2804 0.7664 0.5075; 0.0032 0.7453 0.7307; 0.2507 0.4950 0.7251; 0.7493 0.2467 0.9970; 0.5050 0.2251 0.2493; 0.7693 0.9968 0.2453; 0.7506 0.2537 0.4983; 0.5030 0.2507 0.7467; 0.7463 0.9983 0.7494; 0.7749 0.7493 0.9950; 0.5107 0.7667 0.2188; 0.7290 0.4949 0.2432; 0.7297 0.7457 0.4964; 0.5051 0.7432 0.7710; 0.7533 0.4970 0.7507"}}, "notes_on_the_results": {"doubts": ["In r²SCAN+rVV10, PBEsol and the LDA a field of 1 MV/cm seems to switch the cell to another polarisation or form, which may even lie slightly lower, so the permittivity between the fields includes that jump, and may not be reversible.", "In r²SCAN+rVV10, PBEsol and the LDA the cell is polar, so its permittivity may be a frozen ferroelectric's, and far from that at room temperature."]}, "run_times": ["a search with the learned potential PET-MAD, 3 runs (20 to 40 atoms): 70 to 227 s each on 16 vCPUs (AMD EPYC, Intel Xeon).", "PBEsol relaxation in VASP, 4 runs (40 atoms): 338 to 1,236 s each on 32 vCPUs (AMD EPYC).", "PBEsol forces on displaced atoms in VASP, 5 runs (40 atoms): 1,195 to 2,494 s each on 32 vCPUs (AMD EPYC, Intel Xeon).", "r²SCAN+rVV10 relaxation in VASP (40 atoms): 1,294 s on 32 vCPUs (Intel Xeon).", "PBEsol permittivity and Born charges by perturbation theory in VASP, 2 runs (40 atoms): 1,724 to 2,068 s each on 32 vCPUs (AMD EPYC, Intel Xeon).", "r²SCAN+rVV10 forces on displaced atoms in VASP, 4 runs (40 atoms): 887 to 1,268 s each on 32 vCPUs (AMD EPYC, Intel Xeon).", "r²SCAN+rVV10 relaxation under constant forces in VASP, 7 runs (40 atoms): 698 to 1,881 s each on 32 vCPUs (AMD EPYC, Intel Xeon).", "r²SCAN+rVV10 levels on a fine mesh in VASP (40 atoms): 1,074 s on 32 vCPUs (AMD EPYC).", "PBEsol relaxation under constant forces in VASP, 3 runs (40 atoms): 389 to 1,291 s each on 32 vCPUs (AMD EPYC, Intel Xeon).", "PBEsol levels on a fine mesh in VASP, 2 runs (40 atoms): 527 to 765 s each on 32 vCPUs (AMD EPYC, Intel Xeon).", "LDA relaxation in VASP (40 atoms): 507 s on 32 vCPUs (AMD EPYC).", "LDA forces on displaced atoms in VASP (40 atoms): 1,257 s on 32 vCPUs (AMD EPYC).", "LDA permittivity and Born charges by perturbation theory in VASP (40 atoms): 2,184 s on 32 vCPUs (AMD EPYC).", "LDA relaxation under constant forces in VASP, 2 runs (40 atoms): 513 to 1,114 s each on 32 vCPUs (AMD EPYC).", "LDA levels on a fine mesh in VASP (40 atoms): 425 s on 32 vCPUs (Intel Xeon).", "HSE06 single point in VASP, 3 runs (20 to 40 atoms): 317 to 1,221 s each on 32 vCPUs (AMD EPYC).", "dielectric-dependent hybrid single point in VASP (40 atoms): 1,118 s on 32 vCPUs (AMD EPYC).", "PBEsol relaxation in VASP, 6 runs (20 atoms): 125 to 1,376 s each on 16 vCPUs (AMD EPYC, Intel Xeon).", "PBEsol forces on displaced atoms in VASP, 3 runs (20 atoms): 1,087 to 1,289 s each on 16 vCPUs (AMD EPYC).", "r²SCAN+rVV10 relaxation in VASP, 4 runs (20 atoms): 293 to 1,271 s each on 16 vCPUs (AMD EPYC, Intel Xeon).", "PBEsol permittivity and Born charges by perturbation theory in VASP, 2 runs (20 atoms): 784 to 1,308 s each on 16 vCPUs (AMD EPYC).", "r²SCAN+rVV10 forces on displaced atoms in VASP, 5 runs (20 atoms): 593 to 1,099 s each on 16 vCPUs (AMD EPYC).", "LDA relaxation in VASP, 2 runs (20 atoms): 296 to 856 s each on 16 vCPUs (AMD EPYC).", "LDA forces on displaced atoms in VASP, 3 runs (20 atoms): 135 to 508 s each on 16 vCPUs (AMD EPYC).", "PBEsol levels on a fine mesh in VASP, 2 runs (20 atoms): 147 to 176 s each on 16 vCPUs (AMD EPYC, Intel Xeon)."]}